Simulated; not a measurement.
{"formula": "Ca2AlO3Br", "space_group": "P4/nmm", "property": "relaxed structure and formation energy", "method": {"name": "r²SCAN+rVV10", "program": "dft", "known_error": "On layered crystals in our tests, it missed measured formation enthalpies by 0.08 eV per atom and volumes by 1.9% on average. Its competing phases and elements may have used any of our builds. Put on one zero, their energies agreed within 0.13 meV per atom in nine of ten, but about one magnetic run in fifty ended in another state."}, "notes": ["The hull is built from a list of measured and predicted phases of these elements, in the same method. Most of those were relaxed by a learned potential and then loosely by DFT, which in a few left the potential's cell as it was.", "A label such as Ca1 counts that element's sites, in the structure's order.", "The formation energy is relative to fcc Ca, fcc Al, O₂ molecules and solid Br₂.", "Our list of phases has no other structure of this formula, so none was compared.", "The gap in r²SCAN+rVV10 is typically 20 to 30% too narrow, by our tests."], "values": {"formation_energy_eV_per_atom": -3.138, "energy_above_hull_meV_per_atom": 0, "cohesive_energy_eV_per_atom": 5.74, "band_gap_eV": 4.56, "gap_is_direct": false, "least_direct_gap_eV": 5.28, "density_g_per_cm3": 3.84, "volume_Å3_per_atom": 14.51, "magnetic_order": "none", "dimensions_of_bonding": 2, "is_polar": false, "nearest_neighbours_Å": {"Al–O": 1.79, "Ca–O": 2.25, "Ca–Br": 2.97}, "neighbours": {"Ca1": "9 O (1 at 2.25, 4 at 2.61 and 4 at 2.63 Å)", "Ca2": "4 O at 2.37 Å and 4 Br at 2.97 Å [CaO₄Br₄ square antiprism]", "Al": "5 O (1 at 1.79 and 4 at 1.87 Å), 8 Ca (4 at 3.03 and 4 at 3.17 Å) and 1 Br at 3.25 Å", "O1": "1 Al at 1.79 Å and 5 Ca (1 at 2.25 and 4 at 2.61 Å)", "O2": "2 Al at 1.87 Å (160° apart) and 4 Ca (2 at 2.37 and 2 at 2.63 Å)", "Br": "4 Ca at 2.97 Å and 1 Al at 3.25 Å"}, "shortest_distances_of_other_pairs_Å": {"Ca–Ca": 3.37, "Al–Al": 3.68}, "lowest_mixture_of_other_formulas": [{"formula": "Ca6Al7O16Br", "space_group": "I-42d", "share_of_atoms": 0.612, "formation_energy_eV_per_atom": -3.325, "structure_is_by_analogy": true}, {"formula": "Ca4OBr6", "space_group": "P6_3mc", "share_of_atoms": 0.225, "formation_energy_eV_per_atom": -2.491, "structure_is_by_analogy": true}, {"formula": "CaO", "space_group": "Fm-3m", "share_of_atoms": 0.163, "formation_energy_eV_per_atom": -3.28, "structure_is_from": "the Materials Project"}], "energy_above_that_mixture_meV_per_atom": -7}, "structure": {"origin_choice": 2, "cell": {"a": 3.68, "c": 15.003}, "sites": [["Ca", "2c", 0.25, 0.25, 0.0831], ["Ca", "2c", 0.25, 0.25, 0.3076], ["Al", "2c", 0.25, 0.25, 0.8136], ["O", "2c", 0.25, 0.25, 0.9331], ["O", "4f", 0.75, 0.25, 0.2081], ["Br", "2c", 0.25, 0.25, 0.5968]], "relaxed_in": "r²SCAN+rVV10", "before_relaxation": {"source": "a calculated one, made by putting other elements into a structure from the Materials Project or the Crystallography Open Database and relaxing it with the learned potential PET-OMat", "space_group": "P4/nmm", "origin_choice": 2, "cell": {"a": 3.726, "c": 15.831}, "sites": [["Ca", "2c", 0.25, 0.25, 0.0792], ["Ca", "2c", 0.25, 0.25, 0.295], ["Al", "2c", 0.25, 0.25, 0.8216], ["O", "2c", 0.25, 0.25, 0.9359], ["O", "4f", 0.75, 0.25, 0.1996], ["Br", "2c", 0.25, 0.25, 0.6129]]}}, "notes_on_the_results": {"notes": ["DFT reaches this structure both by itself and after a learned potential has taken the relaxation's first steps. No distortion of lower symmetry was looked for, except any that an order of spins or orbitals brings, so the crystal may be unstable against one.", "Through its 9 O, Ca1 shares faces with 5 Ca and 4 Al, edges with 4 Ca, and corners with 8 Ca and 1 Al. Through its 4 O and 4 Br, Ca2 shares faces with 5 Ca and 4 Al, and corners with 8 Ca. Through its 5 O and 1 Br, Al shares faces with 8 Ca, and corners with 1 Ca and 4 Al (Al–O–Al 160°).", "The strongest bonds, judged by their lengths, form layers, and the shortest contact between those is Br–Br at 3.90 Å.", "No moments survive from a start with parallel spins.", "The band gap is indirect, from M to Γ. The least direct gap lies at Γ."]}, "run_times": {"relaxation_and_ground_state": ["The learned potential PET-MAD, first guess at the structure, which DFT may not use (14 atoms): 11 s on 4 vCPUs (AMD EPYC).", "r²SCAN+rVV10 single point, 2 runs (14 atoms, spin-polarised): 23 s (36 k-points) and 26 s (50 k-points) on 4 vCPUs (Intel Xeon).", "r²SCAN+rVV10 relaxation, 2 runs (14 atoms): 12 s (32 k-points, 6 steps) and 36 s (50 k-points, 7 steps) on 4 vCPUs (Intel Xeon).", "r²SCAN+rVV10 relaxation (14 atoms, 196 k-points, 2 steps): 9 s on 16 vCPUs (Intel Xeon).", "r²SCAN+rVV10 single point with band energies, 2 runs (14 atoms, 50 k-points): 12 s (bands at 41 k-points) and 15 s (bands at 11 k-points) on 4 vCPUs (Intel Xeon).", "Together these used 11 vCPU-minutes."]}}